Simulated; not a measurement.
{"formula": "La6Co2Pt", "space_group": "P-31m", "property": "relaxed structure and formation energy", "method": {"name": "r²SCAN+rVV10", "program": "dft", "known_error": "On layered crystals in our tests, it missed measured formation enthalpies by 0.08 eV per atom and volumes by 1.9% on average. Its competing phases and elements may have used any of our builds. Put on one zero, their energies agreed within 0.13 meV per atom in nine of ten, but about one magnetic run in fifty ended in another state."}, "notes": ["A learned potential took the relaxation's first steps, and DFT finished it. No distortion of lower symmetry was looked for, except any that an order of spins or orbitals brings, so the crystal may be unstable against one.", "The values with spin–orbit coupling rest on a further run, with no atom moved. All the others leave it out.", "The hull is built from a list of measured and predicted phases of these elements, in the same method. Most of those were relaxed by a learned potential and then loosely by DFT, which in a few left the potential's cell as it was.", "In our tests the cohesive energies of 22 transition metals missed by 0.4 eV per atom on average, and a compound carries its elements' errors in proportion.", "The states at the Fermi level are averaged over about 0.1 eV.", "Our list of phases has no other structure of this formula, so none was compared.", "r²SCAN puts the magnetic metals Cr, Fe and Co too low in energy beside many of their compounds, so one that has been made can seem unstable, most of all where that element is among its competing phases. In our tests, the formation energies of CoSb, Co₂P, Zr₂Co, HfCo₂, FeGe, FeSi and Cr₃Si lay about 0.1 to 0.2 eV per atom above measured ones, but those of Pt's alloys with Cr or Fe (CrPt₃, FePt, FePt₃ and Fe₃Pt) lay about as far below."], "structure": {"cell": {"a": 7.087, "c": 6.658}, "sites": [["La", "6k", 0.3513, 0, 0.226], ["Co", "2c", "1/3", "2/3", 0], ["Pt", "1a", 0, 0, 0]], "relaxed_in": "r²SCAN+rVV10", "before_relaxation": {"source": "a calculated one from the Alexandria database", "space_group": "P-31m", "cell": {"a": 7.176, "c": 6.626}, "sites": [["La", "6k", 0.3498, 0, 0.2266], ["Co", "2c", "1/3", "2/3", 0], ["Pt", "1a", 0, 0, 0]]}}, "values": {"formation_energy_eV_per_atom": -0.196, "energy_above_hull_meV_per_atom": 133, "cohesive_energy_eV_per_atom": 4.81, "band_gap_eV": 0.0, "states_at_fermi_level_per_eV_per_atom": 0.91, "unenhanced_sommerfeld_coefficient_mJ_per_K2_per_mol_of_atoms": 2.14, "density_g_per_cm3": 6.57, "volume_Å3_per_atom": 32.18, "magnetic_order": "none", "formation_energy_with_spin_orbit_eV_per_atom": -0.188, "band_gap_with_spin_orbit_eV": 0.0, "states_at_fermi_level_with_spin_orbit_per_eV_per_atom": 0.92, "dimensions_of_bonding": 2, "is_polar": false, "nearest_neighbours_Å": {"La–Co": 2.75, "La–Pt": 2.91}, "neighbours": {"La": "2 Co at 2.75 Å, 1 Pt at 2.91 Å and 7 La (1 at 3.67, 2 at 3.91 and 4 at 3.99 Å)", "Co": "6 La at 2.75 Å [octahedron, angles 84 to 93°]", "Pt": "6 La at 2.91 Å [octahedron, angles 84 to 96°]"}, "lowest_mixture_of_other_formulas": [{"formula": "La7Pt3", "space_group": "P6_3mc", "share_of_atoms": 0.37, "formation_energy_eV_per_atom": -0.814, "structure_is_from": "the Materials Project"}, {"formula": "LaCo", "space_group": "P6_3/mmc", "share_of_atoms": 0.321, "formation_energy_eV_per_atom": -0.054, "structure_is_from": "our own calculations"}, {"formula": "La4Co", "space_group": "I4_1/amd", "share_of_atoms": 0.309, "formation_energy_eV_per_atom": -0.035, "structure_is_from": "Alexandria"}], "energy_above_that_mixture_meV_per_atom": 133}, "notes_on_the_results": {"notes": ["The strongest bonds, judged by their lengths, form layers, and the shortest contact between those is La–La at 4.21 Å.", "The formation energy is relative to double hcp La, ferromagnetic fcc Co (lower in r²SCAN+rVV10 than its usual form) and fcc Pt.", "No lower state came from starting with parallel or opposed spins. The first, coarse run had moments, which died in the relaxation."]}, "run_times": {"relaxation_and_ground_state": ["The learned potential PET-OMat, first guess at the structure, which DFT may not use (9 atoms): 11 s on 4 vCPUs (AMD EPYC).", "r²SCAN+rVV10 single point, 2 runs (9 atoms): 13 s (192 k-points, light settings) and 26 s (4×4×4 k-mesh, spin-polarised) on 4 vCPUs (AMD EPYC).", "r²SCAN+rVV10 single point, 8 runs: from 11 s (9 atoms, 192 k-points, spin-polarised, light settings) to 50 s (18 atoms, 96 k-points, spin-polarised, light settings) on 16 vCPUs (AMD EPYC), summing to 2.6 min.", "r²SCAN+rVV10 relaxation, 2 runs (9 atoms, 150 k-points, spin-polarised, 5 steps): 20 to 32 s each on 16 vCPUs (AMD EPYC).", "r²SCAN+rVV10 single point with band energies (9 atoms, 192 k-points, bands at 116 k-points): 19 s on 16 vCPUs (AMD EPYC).", "r²SCAN+rVV10 single point with density of states (9 atoms, 80 k-points, 640-point k-mesh for the density of states): 12 s on 16 vCPUs (AMD EPYC).", "r²SCAN+rVV10+SOC single point with density of states (9 atoms, 80 k-points, 640-point k-mesh for the density of states): 32 s on 16 vCPUs (AMD EPYC).", "Together these used 76 vCPU-minutes."]}}